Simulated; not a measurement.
{"formula": "Sr2Pt3", "space_group": "Immm", "property": "Bader charges", "method": {"name": "r²SCAN, with Bader's analysis of the density", "program": "our DFT code", "known_error": "In our tests on over 100 crystals, our DFT code's and VASP's mean charges of an element differed by 0.01 e in the median, and by about 0.3 e at most, in perchlorates, where our DFT code's match a calculation with all the electrons."}, "notes": ["Sites are numbered by element in the order of the structure's list, and are given only where an element's atoms differ by 0.05 e or more.", "A Bader charge is not an oxidation state: in a salt it's usually smaller, and in an alloy it also counts how the atoms share the space.", "Our own script averages the atoms' charges, and gives any maximum of the density on a bond between two like atoms of a non-metal or metalloid to those atoms.", "Electrons between the atoms, as in an electride, count as an atom's unless the density has a maximum there.", "The values leave out spin–orbit coupling."], "structure": {"cell": {"a": 4.624, "b": 5.452, "c": 9.146}, "sites": [["Sr", "4i", 0, 0, 0.3044], ["Pt", "2b", 0, 0.5, 0.5], ["Pt", "4g", 0, 0.2539, 0]], "relaxed_in": "r²SCAN", "starting_structure": "a calculated one from the Alexandria database"}, "values": {"mean_charges_e": {"Sr": 1.38, "Pt": -0.92}, "charges_of_unlike_sites_e": {"Pt1": -0.85, "Pt2": -0.95}, "mean_basin_volumes_Å3": {"Sr": 18.4, "Pt": 26.2}}, "ground_state": {"method": "r²SCAN", "program": "our DFT code", "energy_above_hull_meV_per_atom": 20, "magnetic_order": "none"}, "notes_on_the_results": {"notes": ["The remaining notes are on the crystal's structure and ground state.", "The crystal lies 20 meV per atom above another structure of this formula, one from OQMD in space group Cmce."]}, "run_times": {"this_property": ["Our DFT code, r²SCAN single point with Bader charges (5 atoms, 784 k-points): 23 s on 4 vCPUs (Intel Xeon)."]}}